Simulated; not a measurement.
{"formula": "MnPt12In3", "space_group": "P4/mmm", "property": "plasma frequency and Fermi velocity", "method": {"name": "r²SCAN", "program": "The DFT code and BoltzTraP2 26.3.1", "known_error": "In our tests on 28 metals, its plasma frequencies missed the measured ones by 13% in the median and were mostly too high, most of all in the magnets Fe and FeSn, at 1.7 and 2.6 times the measured."}, "notes": ["BoltzTraP2 interpolated the bands from 1309 irreducible k-points. The sums over the Fermi surface are at 300 K, without spin–orbit coupling. The plasma frequency is Drude's, unscreened. All electrons are taken to have one mean free path λ, which isn't calculated. Correlations that make electrons heavier are left out.", "These are the figures of the magnetic order that is given, and can change much with that order.", "The remaining notes are on the crystal's structure and ground state.", "r²SCAN can give a metal moments that are too large, or that the real one lacks, and can choose the wrong order."], "caution": "The crystal's structure or ground state is in some doubt; see the notes after the results.", "structure": {"cell": {"a": 3.991, "c": 15.943}, "sites": [["Mn", "1a", 0, 0, 0], ["Pt", "1c", 0.5, 0.5, 0], ["Pt", "1d", 0.5, 0.5, 0.5], ["Pt", "2h", 0.5, 0.5, 0.2463], ["Pt", "4i", 0, 0.5, 0.1192], ["Pt", "4i", 0, 0.5, 0.3731], ["In", "1b", 0, 0, 0.5], ["In", "2g", 0, 0, 0.2468]], "relaxed_in": "r²SCAN", "starting_structure": "a calculated one from the Alexandria database"}, "values": {"plasma_frequency_eV": 3.96, "rms_fermi_velocity_1e5_m_per_s": 3.27, "resistivity_times_mean_free_path_1e-16_ohm_m2": 11.5, "lowest_plasma_frequency_eV": 3.25, "highest_plasma_frequency_eV": 4.27, "resistivity_times_mean_free_path_along_best_axis_1e-16_ohm_m2": 10.1, "resistivity_times_mean_free_path_along_worst_axis_1e-16_ohm_m2": 16.3, "spin_polarisation_of_current_percent": 3}, "ground_state": {"method": "r²SCAN", "program": "dft", "energy_above_hull_meV_per_atom": 6, "magnetic_order": "ferromagnetic", "kind_of_order_is_decided_in_this_method": false}, "notes_on_the_results": {"notes": ["The plasma frequency is 4.27 eV in the ab plane and 3.25 along c, with a root mean square of 3.96.", "The resistivity times λ is 10.1 × 10⁻¹⁶ Ω m² in the ab plane and 16.3 along c, with a harmonic mean of 11.5.", "The mean plasma frequency is 2.84 eV for the majority spin and 2.75 eV for the minority spin, which add in squares. In these sums the two spins have 0.52 and 0.37 states per eV and atom, with root-mean-square velocities of 3.07 and 3.53 × 10⁵ m/s. With one relaxation time, the current's spin polarisation is 3%, in favour of the majority spin.", "The remaining notes are on the crystal's structure and ground state.", "The magnetic order is undecided, since the lowest states are too close to rank with confidence."]}, "run_times": {"this_property": ["r²SCAN single point with band energies, 18 runs (16 atoms, 1,152 k-points, spin-polarised): from 56 s (bands at 98 k-points) to 2.2 min (bands at 262 k-points) on 16 vCPUs, summing to 26 min.", "BoltzTraP2, band interpolation and Boltzmann transport, 5 runs (16 atoms): from 6 s (28 bands, 40 irreducible k-points) to 18 s (28 bands, 1,309 irreducible k-points) on 4 vCPUs (Intel Xeon), summing to 47 s.", "Together these used 7.0 vCPU-hours."]}}